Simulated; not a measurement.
{"formula": "RbU2O6", "space_group": "Imma", "property": "magnetic ground state among collinear orders", "method": {"name": "r²SCAN+U (U = 1 eV on uranium)", "program": "dft", "known_error": "On oxides and halides of Ce and uranium we have tested it on only two measured magnets, which are too few to give its error."}, "notes": ["The moments are spins alone, and a site's is that within a sphere whose radius is about 0.4 of its atom's shortest bond.", "A label such as U2 counts that element's sites, in the structure's order.", "The values with spin–orbit coupling rest on a further run, with no atom moved and the spins started along c. All the others leave it out. A small change in an actinide's spin doesn't show that the coupling matters little.", "The moments on uranium are the spins alone, without the orbital moment, which opposes the spin and is usually as large or larger. The real moments on uranium, and their order, may be quite different, or they may vanish.", "In our tests on UO₂, CeO₂ and CeF₃, the gap in r²SCAN+U was about 1 to 3 eV too narrow (against the measured gaps in Chen and Kaltsoyannis, J. Phys. Chem. C 126, 11426, 2022; Lukens et al., Chemical Science, 2023; and Itoh et al., Journal of Luminescence, 2009).", "With spin–orbit coupling a gap in r²SCAN+U is usually too narrow, so it needn't be nearer the real one than the gap without.", "With a U, an order of the f orbitals can distort a crystal far more than it really does."], "caution": "Some of these results are doubtful; see the notes after them.", "structure": {"cell": {"a": 7.847, "b": 7.974, "c": 11.218}, "sites": [["Rb", "4e", 0, 0.25, 0.599], ["U", "4a", 0, 0, 0], ["U", "4c", 0.25, 0.25, 0.25], ["O", "4e", 0, 0.25, 0.3201], ["O", "4e", 0, 0.25, 0.9389], ["O", "16j", 0.1882, 0.0563, 0.1219]], "relaxed_in": "r²SCAN+U (U = 1 eV on uranium)", "starting_structure": "a calculated one from the Alexandria database"}, "values": {"magnetic_order": "antiferromagnetic", "kind_of_order_is_decided_in_this_method": true, "net_moment_μB_per_formula_unit": 0.0, "site_moments_μB": {"U2": [0.9, -0.9]}, "with_spin_orbit": {"sizes_of_spin_moments_μB": {"U": {"from": 0.0, "to": 0.83}}}, "without_it_on_the_same_k_points": {"sizes_of_spin_moments_μB": {"U": {"from": 0.0, "to": 0.9}}}, "list_of_orders": [{"order": "the ground state's order (spins opposed in all of the U2–U2 pairs at 3.92 Å and all at 6.88 Å)", "energy_meV_per_magnetic_atom": -3.7}, {"order": "spins opposed in all of the U2–U2 pairs at 3.92 Å and half at 6.88 Å", "energy_meV_per_magnetic_atom": -3.7}, {"order": "spins opposed in all of the U2–U2 pairs at 3.92 Å and none at 6.88 Å", "energy_meV_per_magnetic_atom": -3.6}, {"order": "spins opposed in half of the U2–U2 pairs at 3.92 Å and half at 6.88 Å", "energy_meV_per_magnetic_atom": -1.8}, {"order": "parallel spins", "energy_meV_per_magnetic_atom": 0}]}, "ground_state": {"method": "r²SCAN+U", "program": "dft", "energy_above_hull_meV_per_atom": 39}, "notes_on_the_results": {"notes": ["By their coarse meshes of k-points, the list's energies can be several meV off.", "The crystal's relaxation began in space group Fd-3m with 18 atoms in the primitive cell, and didn't keep that symmetry.", "Spins are opposed in all of the U2–U2 pairs at 3.92 Å. The spins form alternating (101) layers, 3.2 Å apart. In the usual cubic axes of the undistorted crystal, they are (111) layers.", "This is the lowest state found from eight collinear starts. The list's distances and energies, per magnetic atom, are from rougher runs with fewer k-points, on the structure relaxed from parallel spins. With the full k-points, and relaxed only where that promised a gain, this state lies 3.8 meV per magnetic atom below parallel spins. Relaxing this order promised next to no gain, so its structure is the one to which the parallel start relaxed. The list leaves out further states, from +0.1 up. The atoms that count as magnetic here are half of the U.", "The electrons with a U may settle in several states, and this is the lowest that a search found in this cell. The orbitals with a U have less symmetry than the starting structure, and the atoms were free to follow. A run that starts from free atoms' orbitals, with high parallel spins, ends instead in a metal. That lies 11 meV per atom above the lowest state that a search of the orbitals finds, with both on a starting guess that a learned potential had relaxed and DFT hadn't."]}}